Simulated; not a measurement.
{"formula": "Tl2YbP2S7", "space_group": "C2/m", "property": "orbital make-up of the electronic states", "method": {"name": "r²SCAN+rVV10, with Löwdin's projections of the states", "program": "our DFT code", "known_error": "In our tests on 61 crystals, our DFT code and VASP agreed within 0.05 eV on a centre and 1 point on a share nine times in ten, but another choice of orbitals often changes a share by 10 to 60% of itself, and typically moves a centre by 0.1 eV, or by 0.3 for an early metal's d and 0.7 for a metal's p."}, "notes": ["Our DFT code projects the states on free atoms' orbitals, made orthogonal by Löwdin's method, and our own script averages over energy, so counts and shares are approximate.", "A shell's centre is the mean energy of the middle 80% of its filled states, over all its element's atoms, and its marks are the means around their 10% and 90% points. Its count includes its share of the bonds, so a formally empty shell has one too.", "Energies are from the valence-band top, and states are counted down to −12 eV, or −17 for Tl 6s, Tl 6p, Yb 5d, P 3p and S 3p. A shell may have gaps between its marks, so its centre is a mean and needn't be a level. Weight in a distant band can pull a mark far out, and the centre too.", "The shares of the highest filled and the lowest empty state are means over any states that are degenerate with them. Those within 0.3 eV can differ, since a flatter band nearby can outweigh that state.", "The rest of the states lies in shells that aren't named, such as most elements' outer s, or in no orbital, as between the atoms. Most metals' empty p shells aren't projected on, so their neighbours' counts and shares take in part of that weight.", "The d shell of Yb is wide enough to take in part of the neighbours' states, so its weight in the filled states can be too high.", "These states are calculated without spin–orbit coupling, which would split Tl 6p and Yb 4f.", "The remaining notes are on the crystal's structure and ground state.", "r²SCAN binds trivalent Yb too weakly, by about 0.6 eV for each Yb atom beyond its usual error, and divalent YbCl₂ by 0.4, in our tests against measurement. It also puts Yb's filled 4f levels too high, which narrows the gap of a compound of divalent Yb or closes it.", "Beside the open 4f shell of trivalent Ce, Eu or Yb, the gap in r²SCAN+rVV10 usually opens at the 4f levels, and was 4 to 8 times too narrow in our tests on five oxides.", "r²SCAN+rVV10 can choose the wrong magnetic order, or give one to a crystal that really has none."], "caution": "The crystal's structure or ground state is in some doubt; see the notes after the results.", "values": {"filled_shells": {"Tl 6s": {"electrons_per_atom": 1.9, "centre_eV": -3.68, "lower_mark_eV": -5.5, "upper_mark_eV": -0.8}, "Tl 6p": {"electrons_per_atom": 0.8, "centre_eV": null, "lower_mark_eV": null, "upper_mark_eV": -0.8}, "Yb 5d": {"electrons_per_atom": 1.9, "centre_eV": null, "lower_mark_eV": null, "upper_mark_eV": -0.8}, "Yb 4f": {"electrons_per_atom": 13.3, "centre_eV": -1.52, "lower_mark_eV": -2.2, "upper_mark_eV": -0.8}, "P 3p": {"electrons_per_atom": 2.9, "centre_eV": null, "lower_mark_eV": null, "upper_mark_eV": -3.3}, "S 3p": {"electrons_per_atom": 4.5, "centre_eV": -2.22, "lower_mark_eV": -5.7, "upper_mark_eV": -0.5}}, "shares_within_0.3_eV_of_the_valence_band_top_percent": {"S 3p": 80, "Yb 4f": 11, "Tl 6s": 3, "P 3p": 1, "Yb 5d": 1, "Tl 6p": 1, "the rest": 2}, "shares_within_0.3_eV_of_the_conduction_band_bottom_percent": {"Yb 4f": 67, "S 3p": 30, "Yb 5d": 1, "Tl 6s": 1, "the rest": 1}, "shares_of_the_highest_filled_state_percent": {"S 3p": 54, "Yb 4f": 36, "Tl 6s": 3, "P 3p": 2, "Tl 6p": 2, "Yb 5d": 1, "the rest": 3}, "shares_of_the_lowest_empty_state_percent": {"Yb 4f": 80, "S 3p": 17, "Tl 6s": 1, "Yb 5d": 1, "Tl 6p": 1, "the rest": 1}}, "structure": {"cell": {"a": 20.666, "b": 6.599, "c": 9.117, "beta": 108.56}, "sites": [["Tl", "4i", 0.0128, 0, 0.2583], ["Tl", "4i", 0.317, 0, 0.6828], ["Yb", "4i", 0.3371, 0, 0.1591], ["P", "4i", 0.1649, 0, 0.0499], ["P", "4i", 0.4491, 0, 0.5174], ["S", "4i", 0.2215, 0, 0.9018], ["S", "4i", 0.2292, 0, 0.2726], ["S", "4i", 0.4703, 0, 0.7468], ["S", "8j", 0.1008, 0.2509, 0.5923], ["S", "8j", 0.1035, 0.2492, 0.0104]], "relaxed_in": "r²SCAN+rVV10", "starting_structure": "a guess, made by putting other elements into another crystal's structure, and relaxing or resizing it with learned potentials"}, "ground_state": {"method": "r²SCAN+rVV10", "program": "our DFT code", "energy_above_hull_meV_per_atom": 0, "magnetic_order": "antiferromagnetic", "kind_of_order_is_decided_in_this_method": false}, "notes_on_the_results": {"notes": ["Part of Tl 6p lies far down, among the s bands, which pull its lower mark down to −13.6 eV, and can pull its centre too, which comes out at −3.86 eV, so neither is given as a value.", "Part of Yb 5d lies far down, among the s bands, which pull its lower mark down to −13.6 eV, and can pull its centre too, which comes out at −4.97 eV, so neither is given as a value.", "Part of P 3p lies far down, among the s bands, which pull its lower mark down to −12.8 eV, and can pull its centre too, which comes out at −7.31 eV, so neither is given as a value.", "The remaining notes are on the crystal's structure and ground state.", "The magnetic order is undecided, since the lowest states are too close to rank with confidence."]}, "run_times": {"this_property": ["Our DFT code, r²SCAN+rVV10 single point with density of states (24 atoms, 144 k-points, 567-point k-mesh for the density of states, spin-polarised): 19 min on 16 vCPUs (Intel Xeon)."]}}